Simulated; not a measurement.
{"formula": "WOF4", "space_group": "P-1", "property": "relaxed structure and ground state", "method": {"name": "RPBE", "program": "dft", "in_general": "The crystal is relaxed with density functional theory in a plane-wave PAW code, using RPBE, a GGA functional, with spin. DFT starts from a learned potential's guess (PET-MAD or PET-OMat) where that lies near the starting structure, and from the starting structure too where the guess goes far. A few collinear magnetic orders are tried wherever a moment survives, and the relaxation keeps the starting symmetry unless such an order lowers it. All this is at 0 K, for perfectly ordered crystals, without zero-point energy, spin–orbit coupling, a Hubbard U or long-range dispersion forces.", "caveats": ["The real crystal has rings of four W joined through F, with O and F mixed on outer sites. This is an ordered model of it, in P-1."]}, "caution": "Some of these results are doubtful; see the notes after them.", "values": {"volume_Å3_per_atom": 22.72, "density_g_per_cm3": 3.36, "formation_energy_eV_per_atom": -2.564, "band_gap_eV": 4.7, "least_direct_gap_eV": 4.7, "magnetic_order": "none"}, "structure": {"cell": {"a": 6.095, "b": 9.739, "c": 9.778, "alpha": 110.04, "beta": 89.33, "gamma": 89.69}, "sites": [["W", "2i", 0.0264, 0.1863, 0.281], ["W", "2i", 0.2676, 0.7278, 0.2554], ["O", "2i", 0.1342, 0.165, 0.1148], ["O", "2i", 0.3752, 0.5601, 0.2287], ["F", "2i", 0.0217, 0.311, 0.8072], ["F", "2i", 0.0893, 0.6243, 0.6615], ["F", "2i", 0.1466, 0.7795, 0.4483], ["F", "2i", 0.0947, 1.0013, 0.2998], ["F", "2i", 0.2588, 0.2593, 0.4075], ["F", "2i", 0.2587, 0.8841, 0.7582], ["F", "2i", 0.3328, 0.7551, 0.0797], ["F", "2i", 0.505, 0.1453, 0.6595]], "relaxed_in": "RPBE", "starting_structure": "a guess, made by exchanging O and F in an entry of the Crystallography Open Database", "before_relaxation": {"space_group": "P-1", "cell": {"a": 5.15, "b": 8.676, "c": 8.676, "alpha": 112.42, "beta": 93, "gamma": 93}, "sites": [["W", "2i", 0, 0.2059, 0.2941], ["W", "2i", 0.2649, 0.7368, 0.2368], ["O", "2i", 0.1081, 0.1684, 0.1078], ["O", "2i", 0.3448, 0.5554, 0.228], ["F", "2i", 0.0782, 0.3331, 0.8331], ["F", "2i", 0.1081, 0.6078, 0.6684], ["F", "2i", 0.1285, 0.7816, 0.4734], ["F", "2i", 0.1285, 0.9734, 0.2816], ["F", "2i", 0.3103, 0.2844, 0.4224], ["F", "2i", 0.3103, 0.9224, 0.7844], ["F", "2i", 0.3448, 0.728, 0.0554], ["F", "2i", 0.4419, 0.1355, 0.6355]]}}, "notes_on_the_results": {"notes": ["Relaxed WOF₄: space group P-1, 24 atoms in the primitive cell, 22.72 Å³ per atom, 3.36 g/cm³", "Neighbours: W1 and W2 have 1 O at 1.69 Å and 5 F (4 at 1.87 to 1.92 and 1 at 2.75 Å) [WOF₄ square pyramid]. O1 and O2 have 1 W at 1.69 Å. F1, F2, F5, F6, F7 and F8 have 1 W at 1.87 Å. F3 and F4 have 2 W (1 at 1.92 and 1 at 2.75 Å) (163 to 172° apart).", "The strongest bonds, judged by their lengths, form separate WOF₄ groups, and the shortest contact between those is W–F at 2.75 Å.", "DFT ends in this structure both from the starting structure and from a learned potential's guess.", "Formation energy: −2.564 eV per atom, from bcc W (space group Im-3m), O₂ molecules and F₂ molecules.", "Magnetism: no moments survive from a start with parallel spins.", "Band gap (RPBE): 4.70 eV, direct, at the zone-boundary point k = (0.5, 0, 0). The conduction bands are as low at a point near k = (0.24, 0.19, 0.17), to within 0.01 eV. Here k is in the reciprocal axes of the conventional cell."], "on_the_method": {"caveats": ["Its layers, chains or molecules are all but unbound in this functional, so its volume probably depends on where the relaxation stopped."]}}, "run_times": {"this_calculation": ["The learned potential PET-MAD, first guess at the structure, which DFT may not use (24 atoms): 15 s on 4 vCPUs (AMD EPYC).", "RPBE single point, 2 runs (24 atoms, 36 k-points, spin-polarised): 7 s each on 16 vCPUs (AMD EPYC).", "RPBE relaxation, 6 runs (24 atoms): from 3 s (12 k-points, 2 steps) to 41 s (36 k-points, 18 steps) on 16 vCPUs (AMD EPYC), summing to 88 s.", "RPBE single point with band energies, 2 runs (24 atoms, 16 k-points): 14 s (bands at 108 k-points) and 23 s (bands at 52 k-points) on 16 vCPUs.", "Together these used 38 vCPU-minutes."]}}